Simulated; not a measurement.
{"formula": "Sc2HfZn6", "space_group": "P6/mmm", "property": "optical response and colour of a metal", "method": {"name": "r²SCAN", "program": "dft", "known_error": "In our tests on 21 metals, its reflectance near 633 nm missed the measured one by 4 percentage points in the median, but by 19 to 28 in copper, TiN and AuAl₂, and in an earlier test by 38 in VN."}, "notes": ["The spectrum is that of independent particles, without local fields or spin–orbit coupling. The free electrons' damping isn't calculated, but taken as 0.1 eV. The transitions between bands are smeared by 0.1 eV, and their lifetimes, which would smooth peaks and dips, are left out.", "A reflectance is a flat surface's at normal incidence, and the colour is that of its mirror reflection in daylight. They and ε are means over polarisations. The film is free-standing and has that mean ε, and the sunlight is AM1.5G. The sphere is far smaller than the wavelength, and a value for a range is a mean over photon energy.", "These are the figures of the magnetic order that is given, and can change much with that order. The plasma energy and colour can be far off if the moments are false.", "The lowest plasmon is taken as the first energy at which ε₁ rises through zero with an ε₂ under 2, or under 5 if that zero is sharp. The strongest peak of energy loss can lie far higher. Over 8 eV ε₁ often grazes zero, so the plasmon can be many eV wide, and another zero could have counted. Its energy hasn't been tested against measurement."], "caution": "The crystal's structure or ground state is in some doubt; see the notes after the results.", "structure": {"cell": {"a": 7.447, "c": 3.158}, "sites": [["Sc", "2c", "1/3", "2/3", 0], ["Hf", "1a", 0, 0, 0], ["Zn", "6k", 0.3326, 0, 0.5]], "relaxed_in": "r²SCAN", "starting_structure": "a calculated one from the Alexandria database"}, "values": {"unscreened_plasma_energy_of_free_electrons_eV": 4.68, "least_unscreened_plasma_energy_over_polarisations_eV": 3.82, "polarisation_of_plasmon_and_onset": "along c", "lowest_plasmon_eV": 14.41, "interband_onset_eV": null, "reflectance_percent": {"450 nm": 40, "550 nm": 47, "633 nm": 55, "650 nm": 56}, "permittivity_at_633_nm": {"ε1": -5.3, "ε2": 13}, "interband_ε2": {"0.5 eV": 50, "0.75 eV": 20, "1 eV": 24, "1.25 eV": 26, "1.5 eV": 21, "2 eV": 12, "3 eV": 9.3, "5 eV": 9.7}, "plasmonic_quality_−ε1/ε2_at_633_nm": 0.41, "colour_CIELAB": {"L*": 75, "a*": 4, "b*": 8, "C*": 9}, "sunlight_absorbed_by_an_opaque_piece_percent": 42, "daylight_through_a_10_nm_film_percent": 39, "width_of_hyperbolic_range_eV": 0.0, "absorption_of_a_small_sphere_in_water_um2_per_um3": {"400 to 700 nm": 22, "700 to 1350 nm": 6.2}, "mean_interband_ε2_from_800_to_2500_nm": 25}, "ground_state": {"method": "r²SCAN", "program": "dft", "energy_above_hull_meV_per_atom": 6, "magnetic_order": "ferromagnetic"}, "notes_on_the_results": {"notes": ["The free electrons' plasma energy is 4.68 eV (3.8 across c and 6.0 along c). The plasmon is given for light polarised along c, where the crystal conducts best. That polarisation's ε₁ first rises through zero at 3.27 eV, but with an ε₂ of 6.3 that is too damped to count as a plasmon. The lowest zero that is sharp, or has little loss, is the plasmon at 14.41 eV.", "Up to 8 eV, the mean ε₂ of the transitions between bands has local peaks of 27 at 1.2 eV and 13 at 4.2 eV. For light polarised along c, the ε₂ of the transitions between bands is already over 1 at 0.3 eV, the lowest energy that is looked at, so no onset is given. A clear window, in which it stays under 1 just above the plasmon, is looked for only where the plasmon lies under 5 eV.", "At 633 nm, by axis, ε is −2.9 + 11i across c and −10 + 17i along c. Depending on the polarisation, it reflects 50% across c and 65% along c, a contrast of 15 points.", "Between 0.5 and 5 eV, a small sphere of it in water absorbs with its most prominent peak at 3.16 eV, where its cross-section for each volume is 30 μm² per μm³ and ε is −0.91 + 6.5i for the polarisation that absorbs most. By 5 eV that cross-section has risen further, to 51. The sphere's plasmon needs ε₁ near −3.5 and a small ε₂.", "From 2.19 eV to 3.26 eV, ε₁ is negative for one polarisation and positive for another, and that is the widest of several such stretches. But to count as hyperbolic it has to be larger in size than ε₂ in both, and no such range is 0.05 eV wide. Within that stretch it comes nearest at 2.70 eV, where ε is 3.2 + 9.4i across c and −3.0 + 8.5i along c.", "The remaining notes are on the crystal's structure and ground state.", "DFT often gives a metal weak moments that the real one lacks, so this one's may not be real."]}, "run_times": {"this_property": ["r²SCAN single point with independent-particle optics (9 atoms, 784 k-points, 124 bands, k·p interpolation between the k-points, spin-polarised): 2.8 min on 4 vCPUs (AMD EPYC)."]}}